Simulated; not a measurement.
{"formula": "Y5ZrIr6", "space_group": "Immm", "property": "Mössbauer parameters", "of": {"nucleus": "193Ir"}, "method": {"name": "r²SCAN", "program": "dft", "known_error": "These runs use's own PAW data, which differ from the ground state's."}, "notes": ["Spin–orbit coupling is left out, which can move the gradients at and beside Ir. In our tests it moved some heavy elements' by next to nothing, and Bi's in Bi₂Se₃ by over half.", "Where the asymmetry is near 1, the signs and Vzz's axis say little."], "caution": "Some of these results are doubtful; see the notes after them.", "values": {"sites": {"Ir1": {"isomer_shift_mm_per_s": 1.24, "quadrupole_splitting_mm_per_s": -0.75, "Vzz_1e21_V_per_m2": -4.31, "asymmetry": 0.9, "Vzz_axis": "along a"}, "Ir2": {"isomer_shift_mm_per_s": 1.43, "quadrupole_splitting_mm_per_s": 0.74, "Vzz_1e21_V_per_m2": 4.71, "asymmetry": 0.35, "Vzz_axis": "at 59° to its shortest bond (to Zr)"}}, "mean_isomer_shift_mm_per_s": 1.37}, "structure": {"cell": {"a": 4.722, "b": 7.035, "c": 14.141}, "sites": [["Y", "2a", 0, 0, 0], ["Y", "4i", 0, 0, 0.3302], ["Y", "4j", 0.5, 0, 0.1643], ["Zr", "2d", 0.5, 0, 0.5], ["Ir", "4h", 0, 0.231, 0.5], ["Ir", "8l", 0, 0.2595, 0.1609]], "relaxed_in": "r²SCAN", "starting_structure": "a guess, made by putting other elements into another crystal's structure, and relaxing or resizing it with learned potentials"}, "ground_state": {"method": "r²SCAN", "program": "dft", "energy_above_hull_meV_per_atom": 21, "magnetic_order": "none"}, "notes_on_the_results": {"notes": ["The parameters are for atoms at rest. Velocities are for the γ ray of 73 keV. The splitting has the sign of eQVzz, for the ground level's tabulated quadrupole moment Q of +751 mb (Stone, IAEA, INDC(NDS)-0833, 2021). A site's number counts its element's sites in the structure's order.", "At Ir1, a coarser mesh of k-points changes the quadrupole splitting by 0.05 mm/s.", "At Ir2, a coarser mesh of k-points changes the quadrupole splitting by 0.04 mm/s.", "By Löwdin's projections in the DFT code, Ir1's d orbitals hold 8.11 electrons, and dxy + dx²−y² − (dxz + dyz)/2 − dz² is +0.08, with z along the axis of Vzz; Ir2's d orbitals hold 8.13 electrons, and dxy + dx²−y² − (dxz + dyz)/2 − dz² is −0.07, with z along the axis of Vzz. These counts move charge from anions to cations, so they compare only between sites with like neighbours, and to about 0.03 electron. A positive imbalance makes Vzz more positive, but uneven p orbitals, which aren't counted, often outweigh it.", "The isomer shift is against Ir metal, from the density at the nucleus by a straight line that is fitted to the measured shifts of 7 sites. So few sites make the known error itself unsure, and five of them are complex ions, which we calculated in salts of our own choice."]}, "run_times": {"this_property": ["r²SCAN single point with electric field gradients (12 atoms, 960 k-points): 2.9 min on 4 vCPUs (Intel Xeon).", "r²SCAN single point with electric field gradients on a coarser k-mesh as a check (12 atoms, 432 k-points): 74 s on 4 vCPUs (Intel Xeon).", "r²SCAN single point (12 atoms, 432 k-points): 18 s on 16 vCPUs (Intel Xeon).", "Together these used 21 vCPU-minutes."]}}